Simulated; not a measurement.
{"formula": "Tm2ZnS4", "space_group": "Pnma", "property": "relaxed structure and ground state", "method": {"name": "OFR2", "program": "VASP 6.6.1", "in_general": "The crystal is relaxed with density functional theory in VASP, a plane-wave PAW code, using OFR2, a meta-GGA functional that takes the density's Laplacian in place of the orbitals' kinetic energy, with spin. DFT starts from a learned potential's guess (PET-MAD or PET-OMat) where that lies near the starting structure, and from the starting structure too where the guess goes far. A few collinear magnetic orders are tried wherever a moment survives, and the relaxation keeps the starting symmetry unless such an order lowers it. All this is at 0 K, for perfectly ordered crystals, without zero-point energy, spin–orbit coupling, a Hubbard U or long-range dispersion forces. VASP gives the energies, forces and stresses, and our own optimiser moves the atoms and the cell, with the stress corrected for the finite cutoff. In our tests 14 of 17 magnets with up to four atoms gave a result, for 4 to 38 core-hours each, and most larger ones hadn't after three hours on 16 CPUs. Its stress missed its energy's slope by enough to move the volumes of elemental H, Mn and Fe by 4 to 5%, and its forces on Zr were noisy by up to 0.08 eV/Å. Two elements that it doesn't take here converged in it to energies that seem too low by over 0.1 eV per atom, and a compound could do the same.", "caveats": ["Tm's empty 4f level may really lie below the conduction band, and narrow the gap.", "Holding 4f in the core can leave false steps in formation energy against La and Lu, which keep it in the valence. We haven't measured them in OFR2. A frozen 4f shell overstates the lanthanides' contraction. In our r²SCAN tests against measured cells, insulators' volumes were typically 2% too large with Pr or Nd and 1 to 2% too small with Dy to Tm, against 0.5% too large with Y, La or Lu.", "In our tests this functional took one or more elements, which it isn't run on, to energies that seem too low by over 0.1 eV per atom. A compound could do the same.", "Our PAW files hold the 4f electrons of Tm in the core, as those of a trivalent ion, so its 4f moments and levels are left out unless a method treats that shell by name."]}, "notes": ["Tm is calculated as trivalent, with its 4f electrons held in the core, so their moment and levels are left out."], "values": {"volume_Å3_per_atom": 22.55, "density_g_per_cm3": 5.59, "formation_energy_eV_per_atom": -1.832, "band_gap_eV": 2.43, "least_direct_gap_eV": 2.43, "magnetic_order_without_4f_moments": "none"}, "structure": {"cell": {"a": 13.215, "b": 7.69, "c": 6.213}, "sites": [["Tm", "4a", 0, 0, 0], ["Tm", "4c", 0.2353, 0.25, 0.4967], ["Zn", "4c", 0.4086, 0.25, 0.9094], ["S", "4c", 0.0716, 0.25, 0.7449], ["S", "4c", 0.41, 0.25, 0.2748], ["S", "8d", 0.1686, 0.5108, 0.2423]], "relaxed_in": "OFR2", "starting_structure": "a measured one from the Crystallography Open Database", "before_relaxation": {"space_group": "Pnma", "cell": {"a": 13.308, "b": 7.769, "c": 6.285}, "sites": [["Tm", "4a", 0, 0, 0], ["Tm", "4c", 0.2335, 0.25, 0.4944], ["Zn", "4c", 0.4074, 0.25, 0.9141], ["S", "4c", 0.0703, 0.25, 0.745], ["S", "4c", 0.41, 0.25, 0.279], ["S", "8d", 0.1682, 0.5129, 0.2421]]}}, "measured": ["Measured at an unlisted temperature: a = 13.308 Å, b = 7.769 Å and c = 6.285 Å (Lemoine et al., Acta Crystallographica C, 1990; COD 9007748). The relaxed volume is 2.8% smaller. In the measured cell, the relaxed fractional coordinates put every atom within 0.04 Å of its measured place."], "notes_on_the_results": {"notes": ["Relaxed Tm₂ZnS₄: space group Pnma, 28 atoms in the primitive cell, 22.55 Å³ per atom, 5.59 g/cm³", "Neighbours: Tm1 has 6 S (4 at 2.66 and 2 at 2.69 Å) [TmS₆ octahedron, angles 84 to 96°]. Tm2 has 6 S at 2.66 to 2.71 Å [TmS₆ octahedron, angles 83 to 96°]. Zn has 4 S (1 at 2.27, 2 at 2.35 and 1 at 2.36 Å) [ZnS₄ tetrahedron, angles 103 to 117°]. S1 has 1 Zn at 2.36 Å and 3 Tm at 2.66 Å. S2 has 1 Zn at 2.27 Å and 3 Tm (2 at 2.66 and 1 at 2.69 Å). S3 has 1 Zn at 2.35 Å and 3 Tm (1 at 2.69, 1 at 2.70 and 1 at 2.71 Å). The shortest Tm–Zn distance is 3.41 Å and Tm–Tm 3.84 Å.", "Formation energy: −1.832 eV per atom, from hcp Tm (space group P6_3/mmc), hcp Zn (space group P6_3/mmc) and orthorhombic S₈ (space group Fddd).", "Holding 4f in the core can leave false steps in formation energy against La and Lu, which keep it in the valence. We haven't measured them in OFR2. A frozen 4f shell overstates the lanthanides' contraction. In our r²SCAN tests against measured cells, insulators' volumes were typically 2% too large with Pr or Nd and 1 to 2% too small with Dy to Tm, against 0.5% too large with Y, La or Lu. Tm's empty 4f level may really lie below the conduction band, and narrow the gap.", "Magnetism: no moments survive from a start with parallel spins. Tm's 4f moment is left out, since its 4f electrons are held in the core.", "Band gap (OFR2): 2.43 eV, direct, at Γ."]}, "run_times": {"this_calculation": ["The learned potential PET-OMat, first guess at the structure, which DFT may not use (28 atoms): 7 s on 4 vCPUs (Intel Xeon).", "VASP, OFR2 single point, 2 runs (28 atoms): 2.6 min (8 k-points, spin-polarised, light settings) and 3.7 min (36 k-points) on 16 vCPUs (AMD EPYC).", "The learned potential PET-OMat, finite-difference Hessian to precondition DFT's relaxation (28 atoms): 9 s on 4 vCPUs (Intel Xeon).", "VASP, OFR2 relaxation (28 atoms, 8 k-points, 3 steps): 4.8 min on 16 vCPUs (AMD EPYC).", "VASP, OFR2 single point with band energies (28 atoms, 18 k-points, bands at 40 k-points): 13 min on 16 vCPUs (AMD EPYC).", "Together these used 6.5 vCPU-hours."]}}